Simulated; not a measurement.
{"formula": "Cs3Tl3CdCl8", "space_group": "R-3m", "property": "effective masses", "method": {"name": "r²SCAN+rVV10 without spin–orbit coupling or phonons, as the bare bands' conductivity masses, averaged over each edge's carriers at 300 K", "program": "The DFT code and BoltzTraP2 26.3.1", "known_error": "Without spin–orbit coupling, masses in compounds of Tl, Pb, Bi, Po or At can be far off, and in our tests on two lead chalcogenides were about four times the measured ones or more."}, "notes": ["A carrier's mass is the harmonic mean over directions.", "The distance to the next band is the least at one k-point, among the states within 0.1 eV of the edge.", "Spin–orbit coupling on its heavy atoms can change the masses markedly.", "Spin–orbit coupling splits a degenerate valence top, and can make the holes' density-of-states mass lighter.", "Coordinates of k are in the reciprocal axes of the conventional cell.", "The remaining notes are on the crystal's structure and ground state.", "Without spin–orbit coupling, the gap in r²SCAN+rVV10 of a halide of Tl or Pb is typically about 10% too narrow.", "With spin–orbit coupling a gap in r²SCAN+rVV10 is usually too narrow, so it needn't be nearer the real one than the gap without."], "structure": {"cell": {"a": 9.483, "c": 21.448}, "sites": [["Cs", "9d", 0.5, 0, 0.5], ["Tl", "9e", 0.5, 0, 0], ["Cd", "3b", 0, 0, 0.5], ["Cl", "6c", 0, 0, 0.2583], ["Cl", "18h", 0.1321, 0.8679, 0.5726]], "relaxed_in": "r²SCAN+rVV10", "starting_structure": "a calculated one from the Alexandria database"}, "values": {"electron_mass_mₑ": 0.75, "electron_masses_by_direction_mₑ": {"in the ab plane": 0.67, "along c": 1.0}, "electron_density_of_states_mass_mₑ": 0.75, "effective_density_of_conduction_states_at_300_K_per_cm3": 1.6e+19, "conduction_bottom_at": "zone-boundary point k = (0, 0, 1.5)", "distance_to_the_next_conduction_band_eV": 0.34, "hole_mass_mₑ": 2.2, "hole_masses_by_direction_mₑ": {"in the ab plane": 2.7, "along c": 1.6}, "hole_density_of_states_mass_mₑ": 3.0, "effective_density_of_valence_states_at_300_K_per_cm3": 1.3e+20, "valence_top_at": "zone-boundary point k = (0, 0, 1.5)", "distance_to_the_next_valence_band_eV": 0.0}, "ground_state": {"method": "r²SCAN+rVV10", "program": "dft", "energy_above_hull_meV_per_atom": 69, "magnetic_order": "none"}, "notes_on_the_results": {"notes": ["Two bands meet at the valence top, to within 5 meV."]}, "run_times": {"this_property": ["r²SCAN+rVV10 single point with band energies, 5 runs (15 atoms, 3×3×3 k-mesh): from 8 s (bands at 16 k-points) to 58 s (bands at 320 k-points) on 16 vCPUs (Intel Xeon), summing to 2.5 min.", "r²SCAN+rVV10 single point with band energies (15 atoms, 3×3×3 k-mesh, bands at 3 k-points): 26 s on 4 vCPUs (Intel Xeon).", "BoltzTraP2, band interpolation and Boltzmann transport (15 atoms, 6 bands, 281 irreducible k-points): 7 s on 4 vCPUs (AMD EPYC).", "Together these used 43 vCPU-minutes."]}}